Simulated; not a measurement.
{"formula": "Ca2Pt3O8", "space_group": "C2/m", "property": "refractive index and optical absorption", "method": {"name": "r²SCAN by independent particles, moved to HSE06's gap, without excitons, local fields, phonons or spin–orbit coupling", "program": "dft", "known_error": "In our tests on 54 crystals with direct gaps over 1.2 eV, it missed the refractive index measured below the gap by 3% on average, while Abbe numbers were about a quarter too high, and absorption near the edge was often only half the measured."}, "notes": ["If p, d or f levels of Pt form a band edge, spin–orbit coupling mixes them, which can brighten a weak or forbidden transition, though not one that parity forbids, and can shrink the spread between polarisations.", "If this gap lies between the filled and the empty d levels of Pt, excitations within that shell can absorb light far below it.", "The onsets share the error of HSE06's gap. We have no test on such crystals, and in our tests on nine compounds of Pd, Pt or Ir without moments, none an oxide, fluoride or chloride, HSE06 missed the measured gap by 0.3 eV on average, either way.", "Coordinates of k are in the reciprocal axes of the conventional cell.", "The remaining notes are on the crystal's structure and ground state.", "In our tests on compounds of Rh, Ir, Pd, Pt or Au with oxygen or a halogen, the gap in r²SCAN was typically 30 to 50% narrower than HSE06's, which may itself be too wide."], "values": {"refractive_index_at_long_wavelengths": 2.24, "electronic_permittivity": 5.0, "refractive_index_at_589_nm": 2.32, "refractive_index_at_589_nm_by_polarisation": {"perpendicular to the bc plane": 2.16, "along c": 2.39, "along b": 2.4}, "birefringence_at_long_wavelengths": 0.218, "birefringence_at_589_nm": 0.243, "abbe_number": 19, "onset_of_direct_absorption_at_1_per_μm_eV": 3.36, "onset_above_band_gap_eV": 0.2, "onset_of_direct_absorption_at_10_per_μm_eV": 4.07, "direct_absorption_at_589_nm_per_μm": 0, "efficiency_of_an_ideal_solar_cell_0.5_μm_thick_by_direct_absorption_percent": 1.9}, "structure": {"cell": {"a": 11.018, "b": 6.231, "c": 5.289, "beta": 110.29}, "sites": [["Ca", "4i", 0.2812, 0, 0.8451], ["Pt", "2a", 0, 0, 0], ["Pt", "4h", 0, 0.2537, 0.5], ["O", "4i", 0.097, 0, 0.4056], ["O", "4i", 0.3989, 0, 0.5644], ["O", "8j", 0.1083, 0.223, 0.8951]], "relaxed_in": "r²SCAN", "starting_structure": "a calculated one from the Alexandria database"}, "ground_state": {"method": "r²SCAN", "program": "dft", "energy_above_hull_meV_per_atom": 19, "magnetic_order": "none"}, "notes_on_the_results": {"notes": ["Every transition is moved up by 1.43 eV, which makes the least direct gap 3.27 eV, as in HSE06. The band gap in HSE06 is 3.16 eV, and without phonons nothing is absorbed between the two.", "The transition across r²SCAN's least direct gap, at a point near k = (0.01, 0.34, −0.5), is weak: its Kane energy 2|p|²/m is 0.03 eV, as a mean over polarisations. The first transition at that point whose mean Kane energy is 1 eV or more lies 2.92 eV higher.", "Some polarisation reaches 1 per μm at 3.29 eV, and at 3.45 eV all of them do, a spread of 0.16 eV. The first polarisation lies along b and the last at 23° from a, 90° apart.", "Up to 10 eV, the mean ε₂, smoothed by 0.1 eV, has peaks of 7.7 at 6.5 eV and 5.5 at 8.4 eV.", "Sunlight (AM1.5G) offers 1.2 mA/cm² above the band gap of 3.16 eV, of which a film 500 nm thick on a mirror, with no reflection at its front, absorbs 0.7 by direct transitions. With only the radiative loss of a perfect absorber with that gap, a film's efficiency would be 1.9%.", "The remaining notes are on the crystal's structure and ground state.", "The crystal lies 19 meV per atom above another structure of this formula, a measured one (COD 1541069) in space group R-3m."]}, "run_times": {"this_property": ["HSE06 single point with band energies (13 atoms, 60 k-points, bands at 6 k-points): 18 s on 16 vCPUs (AMD EPYC).", "r²SCAN single point with independent-particle optics (13 atoms, 120 k-points, 60-point k-mesh for the optics, 124 bands, k·p interpolation between the k-points): 49 s on 4 vCPUs (AMD EPYC).", "r²SCAN single point with independent-particle optics (13 atoms, 120 k-points, 1 k-point for the optics, 44 empty bands): 18 s on 4 vCPUs (AMD EPYC).", "Together these used 9.3 vCPU-minutes."]}}